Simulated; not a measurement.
{"formula": "K2ScHCl6", "space_group": "C2/m", "property": "band gap", "method": {"name": "HSE06, without phonons or spin–orbit coupling, but for the values that name the coupling", "program": "dft"}, "notes": ["Coordinates of k are in the reciprocal axes of the conventional cell."], "structure": {"cell": {"a": 9.184, "b": 11.162, "c": 6.6, "beta": 132.9}, "sites": [["K", "4g", 0, 0.2699, 0], ["Sc", "2c", 0, 0, 0.5], ["H", "2a", 0, 0, 0], ["Cl", "4h", 0, 0.2233, 0.5], ["Cl", "4i", 0.1748, 0, 0.0111], ["Cl", "4i", 0.3187, 0, 0.6344]], "relaxed_in": "r²SCAN+rVV10", "starting_structure": "a calculated one from the Alexandria database"}, "values": {"band_gap_eV": 5.37, "gap_type": "indirect, but nearly direct", "valence_top_at": "zone-boundary point k = (0, 1, 0)", "conduction_bottom_at": "zone-boundary point k = (0.5, 0.5, 0)", "least_direct_gap_eV": 5.38, "least_direct_gap_at": "zone-boundary point k = (0, 1, 0)", "band_gap_with_spin_orbit_eV": 5.37}, "ground_state": {"method": "r²SCAN+rVV10", "program": "dft", "energy_above_hull_meV_per_atom": 34, "band_gap_eV": 4.26, "magnetic_order": "none"}, "notes_on_the_results": {"notes": ["Spin–orbit coupling doesn't change the gap in r²SCAN on this structure, and so is taken not to change HSE06's.", "The remaining notes are on the crystal's structure and ground state.", "The crystal's relaxation began in space group P-1 with 10 atoms in the primitive cell, and ended within 0.03 Å of the higher symmetry of space group C2/m."], "on_the_method": {"known_error": "In our tests on ten ionic halides to which it gave 4 to 6 eV, HSE06 was 1.1 to 2.6 eV narrower than the measured band gap."}}, "run_times": {"this_property": ["HSE06 single point with band energies (10 atoms, 3×3×3 k-mesh, bands at 7 k-points): 18 s on 16 vCPUs (Intel Xeon).", "r²SCAN single point (10 atoms, 48 k-points): 11 s on 4 vCPUs (Intel Xeon).", "r²SCAN single point (10 atoms, 175 k-points): 14 s on 16 vCPUs (Intel Xeon).", "r²SCAN single point with band energies (10 atoms, 48 k-points, bands at 161 k-points): 16 s on 16 vCPUs (Intel Xeon).", "r²SCAN single point with band energies (10 atoms, 48 k-points, bands at 39 k-points): 14 s on 4 vCPUs (Intel Xeon).", "r²SCAN+SOC single point with band energies (10 atoms, 48 k-points, with a search for the band edges over many further k-points): 12 s on 16 vCPUs (Intel Xeon).", "Together these used 18 vCPU-minutes.", "Of these, the runs added for a study of the band edges with spin–orbit coupling (methods run: r²SCAN, r²SCAN+SOC) used 13 vCPU-minutes.", "A calculation may also rest on runs that weren't added for it."]}}